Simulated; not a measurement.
{"formula": "C4H4CdN6S4", "space_group": "C2/c", "property": "spin–orbit splittings at the band edges", "method": {"name": "r²SCAN with spin–orbit coupling", "program": "dft", "known_error": "In our tests on 11 semiconductors with no atom heavier than tellurium, r²SCAN's split-off energies were typically 5% under the measured ones (in Carrier and Wei, arXiv:cond-mat/0403409), while its gaps are usually too narrow, and its spin splittings have had only one test against measurement (Sakano et al., arXiv:1205.3005)."}, "notes": ["The bands, and so the gap, were made self-consistent with spin–orbit coupling, with no atom moved.", "The crystal has an inversion, which with time reversal keeps every level twofold, so no band's spins are split.", "Coordinates of k are in the reciprocal axes of the conventional cell.", "The remaining notes are on the crystal's structure and ground state.", "The gap in r²SCAN+rVV10 is typically 20 to 30% too narrow, by our tests."], "values": {"r²SCAN_gap_without_the_coupling_eV": 2.87, "r²SCAN_gap_with_the_coupling_eV": 2.87, "valence_top_at": "Γ", "conduction_bottom_at": "near k = (0.46, 0, −0.42)", "valence_spin_splitting_meV": 0, "valence_spin_splitting_coefficient_α_eV_Å": 0, "conduction_spin_splitting_meV": 0, "conduction_spin_splitting_coefficient_α_eV_Å": 0}, "structure": {"cell": {"a": 12.344, "b": 10.803, "c": 7.709, "beta": 93.05}, "sites": [["Cd", "4e", 0, 0.0816, 0.25], ["C", "8f", 0.1115, 0.3789, 0.6273], ["C", "8f", 0.1241, 0.1576, 0.58], ["N", "8f", 0.0543, 0.3411, 0.4874], ["N", "8f", 0.0631, 0.2169, 0.4632], ["N", "8f", 0.117, 0.4964, 0.6786], ["H", "8f", 0.0611, 0.4417, 0.1274], ["H", "8f", 0.1635, 0.4811, 0.2856], ["S", "8f", 0.1497, -0.001, 0.0668], ["S", "8f", 0.1789, 0.2578, 0.7397]], "relaxed_in": "r²SCAN+rVV10", "starting_structure": "a measured one from the Crystallography Open Database"}, "ground_state": {"method": "r²SCAN+rVV10", "program": "dft", "energy_above_hull_meV_per_atom": 215, "magnetic_order": "none"}, "notes_on_the_results": {"notes": ["Without the coupling, neither edge is a threefold level that lies clear of the other bands, so no split-off energy is given."]}, "run_times": {"this_property": ["r²SCAN single point (38 atoms, 24 k-points): 20 s on 4 vCPUs (AMD EPYC).", "r²SCAN single point (38 atoms, 80 k-points): 13 s on 16 vCPUs (AMD EPYC).", "r²SCAN single point with band energies, 3 runs (38 atoms, 24 k-points): from 9 s (bands at 17 k-points) to 18 s (bands at 68 k-points) on 16 vCPUs (AMD EPYC), summing to 41 s.", "r²SCAN+SOC single point with band energies (38 atoms, 24 k-points, with a search for the band edges over many further k-points): 23 s on 16 vCPUs (AMD EPYC).", "Together these used 22 vCPU-minutes."]}}